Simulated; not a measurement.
{"formula": "Sr2Mg3AlSn4", "space_group": "P-4m2", "property": "plasma frequency and Fermi velocity", "method": {"name": "r²SCAN", "program": "The DFT code and BoltzTraP2 26.3.1", "known_error": "In our tests on 28 metals, its plasma frequencies missed the measured ones by 13% in the median and were mostly too high, most of all in the magnets Fe and FeSn, at 1.7 and 2.6 times the measured."}, "notes": ["BoltzTraP2 interpolated the bands from 9338 irreducible k-points. The sums over the Fermi surface are at 300 K, without spin–orbit coupling. The plasma frequency is Drude's, unscreened. All electrons are taken to have one mean free path λ, which isn't calculated. Correlations that make electrons heavier are left out."], "structure": {"cell": {"a": 4.852, "c": 11.707}, "sites": [["Sr", "2g", 0, 0.5, 0.2585], ["Mg", "1a", 0, 0, 0], ["Mg", "2g", 0, 0.5, 0.6313], ["Al", "1b", 0.5, 0.5, 0], ["Sn", "1c", 0.5, 0.5, 0.5], ["Sn", "1d", 0, 0, 0.5], ["Sn", "2g", 0, 0.5, 0.868]], "relaxed_in": "r²SCAN", "starting_structure": "a calculated one from the Alexandria database"}, "values": {"plasma_frequency_eV": 4.38, "rms_fermi_velocity_1e5_m_per_s": 9.59, "resistivity_times_mean_free_path_1e-16_ohm_m2": 29.0, "lowest_plasma_frequency_eV": 0.39, "highest_plasma_frequency_eV": 5.35, "resistivity_times_mean_free_path_along_best_axis_1e-16_ohm_m2": 19.5, "resistivity_times_mean_free_path_along_worst_axis_1e-16_ohm_m2": null}, "ground_state": {"method": "r²SCAN", "program": "dft", "energy_above_hull_meV_per_atom": 58, "magnetic_order": "none"}, "notes_on_the_results": {"notes": ["The plasma frequency is 5.35 eV in the ab plane and 0.39 along c, with a root mean square of 4.38. On their own k-mesh, these sums have 0.22 states per eV and atom at the Fermi level.", "The resistivity times λ is 19.5 × 10⁻¹⁶ Ω m² in the ab plane and 1400 along c, with a harmonic mean of 29.0. A product of over 999 isn't given as a value, since it is only rough, and the k-mesh's noise can make it far too low."]}, "run_times": {"this_property": ["r²SCAN single point with band energies (10 atoms, 192 k-points, bands at 40 k-points): 21 s on 4 vCPUs (AMD EPYC).", "r²SCAN single point with band energies, 16 runs (10 atoms, 192 k-points): from 12 s (bands at 90 k-points) to 98 s (bands at 2,335 k-points) on 16 vCPUs (AMD EPYC), summing to 13 min.", "BoltzTraP2, band interpolation and Boltzmann transport, 5 runs (10 atoms, 5 bands): from 6 s (40 irreducible k-points) to 14 s (1,260 irreducible k-points) on 4 vCPUs (AMD EPYC), summing to 41 s.", "BoltzTraP2, band interpolation and Boltzmann transport, 2 runs (10 atoms, 5 bands): 52 s (3,410 irreducible k-points) and 7.8 min (9,338 irreducible k-points) on 32 vCPUs (AMD EPYC).", "Together these used 8.2 vCPU-hours."]}}